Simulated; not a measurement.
{"formula": "C28H28Cl6Fe2N4O2S2", "space_group": "P-1", "property": "effective masses", "method": {"name": "r²SCAN+rVV10 without spin–orbit coupling or phonons, as the bare bands' conductivity masses, averaged over each edge's carriers at 300 K", "program": "The DFT code and BoltzTraP2 26.3.1"}, "notes": ["A carrier's mass is the harmonic mean over directions.", "The distance to the next band is the least at one k-point, among the states within 0.1 eV of the edge.", "A density-of-states mass gives the effective density of states at 300 K, and can lie under the conductivity mass where a band isn't parabolic.", "Values are capped at 50 mₑ. A heavier mass is only rough, and the interpolation's noise can make it far too light.", "Coordinates of k are in the reciprocal axes of the conventional cell.", "The remaining notes are on the crystal's structure and ground state.", "In a crystal of molecules, the gap in r²SCAN+rVV10 was typically 35 to 45% narrower than by G₀W₀ in our tests."], "structure": {"cell": {"a": 9.541, "b": 9.809, "c": 10.598, "alpha": 94.07, "beta": 112.83, "gamma": 115.58}, "sites": [["N", "2i", 0.0951, 0.0444, 0.1947], ["N", "2i", 0.2194, 0.0652, 0.4352], ["H", "2i", -0.0025, 0.3774, 0.0854], ["H", "2i", 0.0602, 0.7226, 0.1672], ["H", "2i", 0.1295, 0.971, 0.9667], ["H", "2i", 0.1226, 0.1478, 0.9749], ["H", "2i", 0.1934, 0.0391, 0.5176], ["H", "2i", 0.2229, 0.1183, 0.2185], ["H", "2i", 0.203, 0.3988, 0.3551], ["H", "2i", 0.2036, 0.4857, 0.9567], ["H", "2i", 0.2387, 0.7342, 0.439], ["H", "2i", 0.2906, 0.8382, 0.0607], ["H", "2i", 0.3705, 0.7493, 0.6815], ["H", "2i", 0.3907, 0.0781, 0.7352], ["H", "2i", 0.4661, 0.4257, 0.8533], ["H", "2i", 0.4652, 0.4796, 0.6077], ["Fe", "2i", 0.3269, 0.6436, 0.2387], ["C", "2i", 0.0422, 0.02, 0.9512], ["C", "2i", 0.0706, 0.002, 0.3039], ["C", "2i", 0.1361, 0.417, 0.1319], ["C", "2i", 0.2, 0.7688, 0.2242], ["C", "2i", 0.2454, 0.4291, 0.2751], ["C", "2i", 0.2448, 0.4748, 0.0639], ["C", "2i", 0.2936, 0.7743, 0.368], ["C", "2i", 0.3105, 0.7076, 0.7497], ["C", "2i", 0.3213, 0.8306, 0.1684], ["C", "2i", 0.3914, 0.1395, 0.4587], ["C", "2i", 0.4206, 0.4937, 0.2947], ["C", "2i", 0.4205, 0.5222, 0.1646], ["C", "2i", 0.4758, 0.842, 0.4024], ["C", "2i", 0.4916, 0.8753, 0.2771], ["O", "2i", 0.4304, 0.1837, 0.3649], ["S", "2i", 0.1254, 0.1265, 0.7107], ["Cl", "2i", 0.1838, 0.4986, 0.6869], ["Cl", "2i", 0.1759, 0.7909, 0.7418], ["Cl", "2i", 0.4843, 0.7721, 0.9253]], "relaxed_in": "r²SCAN+rVV10", "starting_structure": "a measured one from the Crystallography Open Database"}, "values": {"electron_mass_mₑ": 12, "electron_masses_by_direction_mₑ": {"at 7° from [111]": 4.9, "at 6° from [11−1]": 27, "at 11° from [1−10]": "over 50"}, "electron_density_of_states_mass_mₑ": 9.8, "effective_density_of_conduction_states_at_300_K_per_cm3": 7.7e+20, "conduction_bottom_at": "zone-boundary point k = (0, 0, 0.5)", "distance_to_the_next_conduction_band_eV": 0.03, "hole_mass_mₑ": "over 50", "hole_masses_by_direction_mₑ": {"at 5° from b": "over 50", "at 6° from the normal to the ab plane": "over 50", "at 23° from a": "over 50"}, "hole_density_of_states_mass_mₑ": 32, "effective_density_of_valence_states_at_300_K_per_cm3": 4.5e+21, "valence_top_at": "zone-boundary point k = (0, 0.5, −0.5)", "distance_to_the_next_valence_band_eV": 0.0}, "ground_state": {"method": "r²SCAN+rVV10", "program": "dft", "energy_above_hull_meV_per_atom": 320, "magnetic_order": "none"}, "notes_on_the_results": {"notes": ["Electrons, whose edge lies at the zone-boundary point k = (0, 0, 0.5): 4.93 mₑ at 7° from [111], 27.2 at 6° from [11−1] and 290 at 11° from [1−10], with a harmonic mean of 12.3. Their density-of-states mass, with all bands and valleys, is 9.83 mₑ. At the edge's own wavevector, the next band lies 0.20 eV higher. Among the states within 0.1 eV of the edge, that vertical distance falls to about 0.03 eV.", "The valence band comes within 0.02 eV of its top at the zone-boundary point k = (0, 0, 0.5) too.", "Holes, whose edge lies at the zone-boundary point k = (0, 0.5, −0.5): 370 mₑ at 5° from b, 1400 at 6° from the normal to the ab plane and 2800 at 23° from a, with a harmonic mean of 800. Their band comes within 0.02 eV of that edge at the zone-boundary point k = (0, 0, 0.5), where the gap counts as direct. Their density-of-states mass, with all bands and valleys, is 32.0 mₑ. At the edge's own wavevector, the next band lies 0.01 eV lower. Among the states within 0.1 eV of the edge, that vertical distance falls to zero.", "The remaining notes are on the crystal's structure and ground state.", "Its volume ends 7% smaller than in the measured structure from which it began. The calculation leaves out thermal and zero-point expansion."], "on_the_method": {"known_error": "We have no test on crystals of molecules or on bands as narrow as its electrons' and holes', whose masses depend strongly on the functional, and whose real carriers often hop as small polarons."}}, "run_times": {"this_property": ["r²SCAN+rVV10 single point with band energies, 5 runs (72 atoms, 12 k-points): from 16 s (bands at 2 k-points) to 2.8 min (bands at 320 k-points) on 16 vCPUs (Intel Xeon), summing to 7.0 min.", "BoltzTraP2, band interpolation and Boltzmann transport (72 atoms, 8 bands, 264 irreducible k-points): 3 s on 4 vCPUs (Intel Xeon).", "Together these used 1.9 vCPU-hours."]}}